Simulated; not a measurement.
{"step": "Al(C2H5)(EtCp)* → Al(C2H5)* + (EtCp)*", "abbreviations": {"EtCp": "ethylcyclopentadienyl, C7H9"}, "face": "NiAl(100)", "about": "Part of a network of reactions for the thermal atomic layer deposition of NiAl on itself. The slab was cut from the crystal at rev-vdW-DF2's lattice (a = 2.881 Å), and is 8.6 Å thick, with its lowest 57% of atoms held and Al outermost. In rev-vdW-DF2 its surface energy is 26% above that of the lowest face that was tried, (110), at chemical potentials midway between those of the film's equilibria with its two neighbouring solids. In rev-vdW-DF2's tests of this slab with Cl, CO and an adatom, a finer k-mesh than the energies' moved an energy of adsorption by up to 0.02 eV (1.4%), a wider cell (where the site was the same) by 0.007 eV (0.4%), and more held layers by 0.03 eV (1.9%), where the percentages are of those energies' mean size.", "method": "Plane-wave PAW DFT in our DFT code. rev-vdW-DF2 made the structures and vibrations, from starts that learned potentials proposed, and r²SCAN+rVV10, optB88-vdW and RPBE are single points on those structures. optB88-vdW is close kin to rev-vdW-DF2, so their agreement shows little, and RPBE has no dispersion, so it binds large fragments too weakly. A star marks what is adsorbed. Each fragment is alone in its cell on a clean face, where a film that grows is crowded and rough. Energies are electronic, with no zero-point energy unless they say so. The slab is Al72Ni54, with its lowest 72 atoms held, in a cell of 1.49 nm² by 27.5 Å, with a dipole correction. Its k-mesh is 2×2 shifted for structures and 3×3 shifted for energies, which are extrapolated from a Gaussian smearing of 0.2 eV. Each energy had a search for lower electronic states. rev-vdW-DF2's also tested for a magnet, and the other methods have spin only where it found one. Wavenumbers are with the slab held still, so by the reduced mass the stretch of a bond to one of its atoms is too low, by up to about half where that atom is much the lighter. Reactants and products are each at their lowest found, and apart, from runs that aren't among those timed here. Atoms count as bonded within 1.22 times the sum of their covalent radii plus 0.1 Å, and hollows of different stacking aren't told apart.", "search": "The learned potential PET-MAD began 32 scans, and refined the lowest, which it also tried at 24 other places. Another learned potential climbed from 32 copies of the lowest tops. DFT tried 4 of the lowest paths, and a lower one may exist. Moves between sites and conformers are taken to be faster than the step. One calculator jumped between all these structures, which is the likely cause of any warning on its trajectory's energy.", "known_errors": ["Against 15 barriers of small molecules on Ru, Rh, Ir and NiAl, derived from measurements (three are those of functionals that match molecular beams, one of them RPBE), the mean absolute error was 0.41 eV (46% of the mean size) in rev-vdW-DF2, 0.50 (55%) in r²SCAN+rVV10, 0.35 (39%) in optB88-vdW and 0.16 (18%) in RPBE. On average rev-vdW-DF2 put the 7 from the gas 0.56 eV (77%) too low, the 5 splittings on the surface 0.29 eV (31%) too low and the 3 recombinations 0.28 eV (22%) too high. In rev-vdW-DF2, 29 differences between them of over 0.2 eV (0.87 on average) were 58% off, and 86% had the right sign. So rev-vdW-DF2 missed our pass mark (0.2 eV and 25%, with differences under 50% off and 85% right in sign). RPBE met it. Trends between faces are barely tested. No measured case had a halogen, a precursor or a large ligand, or was on Mo or a silicide.", "In all 26 whole reactions that were checked against tabulated enthalpies (of metal halides, carbonyls and RuO₄), all four methods put the way from the gaseous precursor to the film too far uphill, by a mean 1.6 to 1.9 eV a molecule (47% to 57% of the mean size). Their spread doesn't show this error, and how it's shared among the steps is unknown.", "A random 162 steps were searched again on PET-MAD alone, about three times as hard and from another seed. In rev-vdW-DF2 its top was over 0.1 eV lower (about 14% of a typical barrier) in 24, and that much higher in 11. Only 10 of the lower ones were converged saddles that lead to the products, and those were at most 0.5 eV lower.", "As a test of the program alone, VASP made r²SCAN+rVV10 single points on the same structures for 1099 steps of smaller fragments without spin. Its barriers differed from our DFT code's by a mean 0.004 eV (0.6% of their mean size), and by at most 0.03."], "outcome": "On the lowest proposed path DFT found no saddle, and its start relaxed straight to the products. The top is no stationary point: DFT relaxed it with its reacting coordinates held where PET-MAD's path was highest, and with springs on any other bond within the adsorbate that was about to part.", "top_above_the_reactants_eV": {"r²SCAN+rVV10": -0.07, "optB88-vdW": 0.16, "RPBE": -0.02}, "reaction_energy_eV": {"rev-vdW-DF2": -1.19, "r²SCAN+rVV10": -1.35, "optB88-vdW": -1.17, "RPBE": -1.52, "range": "0.35 eV, 27% of their mean size (0.18 eV without RPBE)", "signs": "agree"}, "rates": {"about": "By transition-state theory, at kT/h over the highest in free energy of the top and the two sides, with no tunnelling, diffusion or count of equivalent paths. Where two fragments meet, a constant is per site, and is to be multiplied by both coverages. The adsorbate's atoms vibrate harmonically on a rigid slab, with imaginary modes and those under 50 cm⁻¹ raised to that, which understates the entropy of what is loosely bound.", "°C": [200, 300, 400], "forward": {"rev-vdW-DF2_zero_point_change_to_the_top_eV": 0.04, "rev-vdW-DF2_prefactor_over_the_top_at_300_°C_per_s": "1.0e+13", "log10_rate_constant_per_s": {"rev-vdW-DF2": [11.6, 11.9, 12.1], "r²SCAN+rVV10": [13.0, 13.1, 13.1], "optB88-vdW": [10.9, 11.3, 11.6], "RPBE": [12.8, 12.8, 12.9], "range": [2.1, 1.8, 1.5], "range_without_RPBE": [2.1, 1.8, 1.5]}}, "backward": {"rev-vdW-DF2_zero_point_change_to_the_top_eV": 0.0, "rev-vdW-DF2_prefactor_over_the_top_at_300_°C_per_s": "1.9e+12", "log10_rate_constant_per_s": {"rev-vdW-DF2": [-1.4, 1.0, 2.6], "r²SCAN+rVV10": [-1.7, 0.8, 2.6], "optB88-vdW": [-1.8, 0.6, 2.4], "RPBE": [-3.7, -0.9, 1.1], "range": [2.3, 1.9, 1.5], "range_without_RPBE": [0.4, 0.4, 0.2]}}}, "in_rev-vdW-DF2": {"apart": {"Al(C2H5)(EtCp)*": "Al to 2 Al; C to 1 Al (×4)", "Al(C2H5)*": "Al to 4 Al", "(EtCp)*": "C to 1 Al (×4)"}, "along_the_path": {"top": {"eV_against_the_top_on_the_structures_mesh": 0.0, "parting_Al1–C23_Å": 2.4, "bonded": "Al to 3 Al; C to 1 Al (×4)"}, "after": {"eV_against_the_top_on_the_structures_mesh": -1.28, "parting_Al1–C23_Å": 4.61, "bonded": "Al to 4 Al; C to 1 Al (×4)"}}, "at_the_top": {"bonds_to_the_slab_Å": {"Al1–Al(s)": [2.54, 2.65, 3.04], "C17–Al(s)": [2.43], "C19–Al(s)": [2.04], "C21–Al(s)": [2.04], "C23–Al(s)": [2.15]}, "own_bonds_Å": {"Al1–C2": 1.99, "C2–C5": 1.53, "C9–C13": 1.54, "C13–C16": 1.5, "C16–C17": 1.38, "C17–C19": 1.49, "C19–C21": 1.57, "Al1–C23": 2.4, "C16–C23": 1.5, "C21–C23": 1.57}, "bader_charge_e": "not given, as its basins were doubtful", "work_function_eV": {"clean": 4.24, "with_it": 3.84}, "largest_move_of_a_slab_atom_Å": 0.11, "wavenumbers_cm-1": "35 55 58 69 87 92 113 135 150 171 176 193 208 244 274 300 368 384 474 540 551 559 590 597 710 770 776 806 852 858 895 908 931 940 958 971 985 1013 1026 1047 1160 1164 1172 1198 1210 1222 1228 1283 1289 1358 1364 1393 1412 1442 1444 1449 1456 1499 2826 2856 2899 2916 2917 2934 2935 2935 2945 2968 2982 3012 3020 3050", "structure_Å": "Al1 0.00 0.00 2.02; C2 -0.20 0.24 3.99; H3 -0.88 -0.55 4.37; H4 -0.77 1.18 4.08; C5 1.07 0.30 4.85; H6 1.74 1.11 4.52; H7 1.64 -0.64 4.82; H8 0.83 0.49 5.92; C9 0.58 -4.11 4.42; H10 0.07 -3.14 4.55; H11 1.51 -4.09 5.01; H12 -0.08 -4.89 4.84; C13 0.87 -4.41 2.94; H14 1.32 -5.41 2.85; H15 -0.09 -4.44 2.39; C16 1.78 -3.39 2.34; C17 3.15 -3.51 2.21; H18 3.69 -4.41 2.54; C19 3.84 -2.22 1.91; H20 4.62 -2.00 2.66; C21 2.67 -1.16 1.88; H22 2.79 -0.45 2.71; C23 1.35 -1.99 2.03; H24 0.73 -1.72 2.92; Al(s) 0.60 1.71 0.09; Al(s) -1.53 -0.31 0.02; Al(s) 0.54 -2.26 0.05; Al(s) 2.61 -4.33 -0.01; Al(s) 4.65 -2.30 0.04; Al(s) 2.62 -0.26 0.04"}}, "notes": ["Whatever has over nine atoms other than H is in a wider cell than the rest. Each energy is taken against its own cell's clean slab.", "Another path has a saddle in rev-vdW-DF2, at +0.25 eV from this top.", "In r²SCAN+rVV10 the top lies below the reactants or the products, so the barrier is only the rise to the higher of those."], "doubts": ["Some of these results are doubtful; see the notes after them."], "notes_on_the_results": {"doubts": ["Al(C2H5)(EtCp)* has a ring that lies on the slab, and holds its Al by only one carbon, so it's well on the way to splitting."]}, "run_times": ["a search for a fragment's poses with the learned potential PET-MAD (150 atoms): 3,214 s on 16 vCPUs (Intel Xeon).", "a search for a step's saddles with the learned potential PET-MAD (150 atoms): 1,369 s on 16 vCPUs (AMD EPYC).", "rev-vdW-DF2 search for a saddle and its ends in our DFT code, with the learned potential PET-MAD choosing the steps, 2 runs (150 atoms): 1,066 to 1,972 s each on 16 vCPUs (AMD EPYC).", "rev-vdW-DF2 relaxation of a slab in our DFT code (126 atoms): 69 s on 16 vCPUs (Intel Xeon).", "rev-vdW-DF2 single point on a slab in our DFT code, with a search for lower electronic states, 3 runs (126 to 150 atoms): 41 to 818 s each on 16 vCPUs (AMD EPYC).", "r²SCAN+rVV10 single point on a slab in our DFT code, with a search for lower electronic states, 2 runs (126 to 150 atoms): 282 to 311 s each on 16 vCPUs (AMD EPYC, Intel Xeon).", "optB88-vdW single point on a slab in our DFT code, with a search for lower electronic states, 2 runs (126 to 150 atoms): 78 to 259 s each on 16 vCPUs (AMD EPYC, Intel Xeon).", "RPBE single point on a slab in our DFT code, with a search for lower electronic states, 2 runs (126 to 150 atoms): 63 to 196 s each on 16 vCPUs (AMD EPYC, Intel Xeon).", "searches for saddles and their ends with a learned potential, and not DFT (150 atoms): 39 s on one shared H100.", "rev-vdW-DF2 force constants of an adsorbate by finite differences in our DFT code, 4 runs (150 atoms): 827 to 1,838 s each on 16 vCPUs (AMD EPYC, Intel Xeon)."]}